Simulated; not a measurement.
{"formula": "V7W6", "space_group": "R-3m", "property": "relaxed structure and formation energy", "method": {"name": "r²SCAN", "program": "dft", "known_error": "On alloys and other crystals with few anions or none in our tests, it missed measured formation enthalpies by 0.05 eV per atom and volumes by 1.5% on average. Its competing phases and elements may have used any of our builds. Put on one zero, their energies agreed within 0.13 meV per atom in nine of ten, but about one magnetic run in fifty ended in another state."}, "notes": ["A learned potential took the relaxation's first steps, and DFT finished it. No distortion of lower symmetry was looked for, except any that an order of spins or orbitals brings, so the crystal may be unstable against one.", "The values with spin–orbit coupling rest on a further run, with no atom moved. All the others leave it out.", "The hull is built from a list of measured and predicted phases of these elements, in the same method. Most of those were relaxed by a learned potential and then loosely by DFT, which in a few left the potential's cell as it was.", "In our tests the cohesive energies of 22 transition metals missed by 0.4 eV per atom on average, and a compound carries its elements' errors in proportion.", "The states at the Fermi level are averaged over about 0.1 eV.", "A label such as V1 counts that element's sites, in the structure's order.", "The formation energy is relative to bcc V and bcc W.", "Our list of phases has no other structure of this formula, so none was compared."], "values": {"formation_energy_eV_per_atom": 0.02, "energy_above_hull_meV_per_atom": 98, "cohesive_energy_eV_per_atom": 6.17, "band_gap_eV": 0.0, "states_at_fermi_level_per_eV_per_atom": 0.68, "unenhanced_sommerfeld_coefficient_mJ_per_K2_per_mol_of_atoms": 1.61, "density_g_per_cm3": 12.86, "volume_Å3_per_atom": 14.49, "magnetic_order": "none", "formation_energy_with_spin_orbit_eV_per_atom": 0.029, "band_gap_with_spin_orbit_eV": 0.0, "states_at_fermi_level_with_spin_orbit_per_eV_per_atom": 0.68, "dimensions_of_bonding": 3, "is_polar": false, "nearest_neighbours_Å": {"V–V": 2.43, "W–W": 2.49, "V–W": 2.75}, "neighbours": {"V1": "6 V at 2.48 Å and 6 W at 2.89 Å [icosahedron]", "V2": "5 V (2 at 2.43, 1 at 2.48 and 2 at 2.49 Å) and 7 W at 2.75 to 2.90 Å [icosahedron]", "W1": "6 V (3 at 2.81 and 3 at 2.87 Å) and 9 W (3 at 2.84, 3 at 3.09 and 3 at 3.11 Å)", "W2": "4 W (1 at 2.75 and 3 at 3.01 Å) and 12 V (3 at 2.88, 3 at 2.89 and 6 at 2.90 Å)", "W3": "8 W (2 at 2.49 to 2.75 and 6 at 3.09 to 3.11 Å) and 6 V at 2.75 Å"}, "lowest_mixture_of_other_formulas": [{"formula": "VW", "space_group": "Imma", "share_of_atoms": 0.769, "formation_energy_eV_per_atom": -0.083, "structure_is_from": "OQMD"}, {"formula": "V2W", "space_group": "P-3m1", "share_of_atoms": 0.231, "formation_energy_eV_per_atom": -0.06, "structure_is_from": "Alexandria"}], "energy_above_that_mixture_meV_per_atom": 98}, "structure": {"cell": {"a": 4.926, "c": 26.896}, "sites": [["V", "3a", 0, 0, 0], ["V", "18h", 0.1647, 0.8353, 0.7419], ["W", "6c", 0, 0, 0.1676], ["W", "6c", 0, 0, 0.3514], ["W", "6c", 0, 0, 0.4537]], "relaxed_in": "r²SCAN", "before_relaxation": {"source": "a calculated one from the Open Quantum Materials Database", "space_group": "R-3m", "cell": {"a": 4.933, "c": 26.997}, "sites": [["V", "3a", 0, 0, 0], ["V", "18h", 0.1646, 0.8354, 0.7418], ["W", "6c", 0, 0, 0.1675], ["W", "6c", 0, 0, 0.3513], ["W", "6c", 0, 0, 0.4536]]}}, "notes_on_the_results": {"notes": ["No lower state came from starting with parallel or opposed spins."]}, "run_times": {"relaxation_and_ground_state": ["The learned potential PET-OMat, first guess at the structure, which DFT may not use (13 atoms): 11 s on 4 vCPUs (AMD EPYC).", "r²SCAN single point, 13 runs: from 7 s (13 atoms, 196 k-points, light settings) to 2.2 min (26 atoms, 128 k-points, spin-polarised, light settings) on 4 vCPUs, summing to 8.0 min.", "r²SCAN relaxation (13 atoms, 242 k-points, 5 steps): 21 s on 4 vCPUs (Intel Xeon 6975P-C).", "r²SCAN single point with band energies (13 atoms, 256 k-points, bands at 150 k-points): 2.2 min on 4 vCPUs (AMD EPYC 7R43).", "r²SCAN single point with density of states (13 atoms, 108 k-points, 864-point k-mesh for the density of states): 66 s on 4 vCPUs (AMD EPYC 7R43).", "r²SCAN+SOC single point with density of states (13 atoms, 108 k-points, 864-point k-mesh for the density of states): 82 s on 4 vCPUs (Intel Xeon 6975P-C).", "Together these used 53 vCPU-minutes."]}}